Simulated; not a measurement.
{"formula": "Rb3Ce3MgSe8", "space_group": "R-3m", "property": "orbital make-up of the electronic states", "method": {"name": "r²SCAN+rVV10, with Löwdin's projections of the states", "program": "our DFT code", "known_error": "In our tests on 61 crystals, our DFT code and VASP agreed within 0.05 eV on a centre and 1 point on a share nine times in ten, but another choice of orbitals often changes a share by 10 to 60% of itself, and typically moves a centre by 0.1 eV, or by 0.3 for an early metal's d and 0.7 for a metal's p."}, "notes": ["Our DFT code projects the states on free atoms' orbitals, made orthogonal by Löwdin's method, and our own script averages over energy, so counts and shares are approximate.", "A shell's centre is the mean energy of the middle 80% of its filled states, over all its element's atoms, and its marks are the means around their 10% and 90% points. Its count includes its share of the bonds, so a formally empty shell has one too.", "Energies are from the Fermi level, and states are counted down to −12 eV, or −17 for Rb 4p, Ce 5d and Se 4p. A shell may have gaps between its marks, so its centre is a mean and needn't be a level. Weight in a distant band can pull a mark far out, and the centre too.", "Densities of states are of both spins, and are converged to about 5%, except beside narrow peaks and in dips. Those at the Fermi level are averaged over about 0.1 eV, so beside a steep edge they take in its tail.", "The empty d shell of Rb isn't projected on, though those of Ca, Sr and Ba are. So the other atoms' figures take in part of that weight, and can read up to about a fifth higher than they would beside one of those three.", "Most metals' empty p shells aren't projected on, so their neighbours' counts and shares take in part of that weight.", "The d shell of Ce is wide enough to take in part of the neighbours' states, so its weight in the filled states and at the Fermi level can be too high.", "These states are calculated without spin–orbit coupling, which would split Ce 4f, Rb 4p and Se 4p.", "The remaining notes are on the crystal's structure and ground state.", "r²SCAN leaves the 4f electron of trivalent Ce at the Fermi level, which can make an insulator a metal. A partly filled 4f shell has several states in r²SCAN, and a calculation can end in one that is up to 0.1 eV per atom above the lowest.", "r²SCAN+rVV10 can give a metal moments that are too large, or that the real one lacks, and can choose the wrong order."], "caution": "The crystal's structure or ground state is in some doubt; see the notes after the results.", "structure": {"cell": {"a": 8.407, "c": 23.943}, "sites": [["Rb", "9d", 0.5, 0, 0.5], ["Ce", "9e", 0.5, 0, 0], ["Mg", "3a", 0, 0, 0], ["Se", "6c", 0, 0, 0.2661], ["Se", "18h", 0.1642, 0.8358, 0.0633]], "relaxed_in": "r²SCAN+rVV10", "starting_structure": "a calculated one from the Alexandria database"}, "values": {"filled_shells": {"Rb 4p": {"electrons_per_atom": 6.0, "centre_eV": -11.11, "lower_mark_eV": -11.6, "upper_mark_eV": -10.9}, "Ce 5d": {"electrons_per_atom": 2.0, "centre_eV": null, "lower_mark_eV": null, "upper_mark_eV": -1.7}, "Ce 4f": {"electrons_per_atom": 1.0, "centre_eV": -0.93, "lower_mark_eV": -2.0, "upper_mark_eV": 0.0}, "Se 4p": {"electrons_per_atom": 4.8, "centre_eV": -2.02, "lower_mark_eV": -3.2, "upper_mark_eV": -1.0}}, "states_at_the_fermi_level_per_eV_per_atom": 0.94, "mean_states_per_eV_per_atom_in_ranges_from_the_fermi_level": {"−1.5 to 0 eV": 0.7, "−0.3 to 0 eV": 0.22, "0 to 0.3 eV": 0.44, "0 to 1.5 eV": 1.82}, "shares_at_the_fermi_level_percent": {"Ce 4f": 99}, "states_at_the_fermi_level_per_eV_per_atom_of_its_element": {"Ce 5d": 0.006, "Ce 4f": 4.66, "Se 4p": 0.004}}, "ground_state": {"method": "r²SCAN+rVV10", "program": "our DFT code", "energy_above_hull_meV_per_atom": 66, "magnetic_order": "ferromagnetic", "kind_of_order_is_decided_in_this_method": false}, "notes_on_the_results": {"notes": ["Part of Ce 5d lies far down, among the s bands, which pull its lower mark down to −11.6 eV, and can pull its centre too, which comes out at −3.38 eV, so neither is given as a value.", "Within 1.5 eV of the Fermi level the density of states, per eV and atom and averaged over about 0.1 eV, is highest (5.31) at +0.90 eV. It stays above half of that from +0.78 to +1.18 eV. Unaveraged, it is under 0.002, as in a gap or a very light band, from about −0.77 to −0.07 eV.", "The remaining notes are on the crystal's structure and ground state.", "The magnetic order is undecided, since the lowest states are too close to rank with confidence.", "The ground state's Fermi level lies less than 0.1 eV above a gap of about 0.7 eV, with 1 electron between them for every 15 atoms, and less than 0.1 eV below a gap of about 0.4 eV, with 2 holes between them for every 15 atoms."]}, "run_times": {"this_property": ["Our DFT code, r²SCAN+rVV10 single point with density of states (15 atoms, 5×5×5 k-mesh, 10×10×10 k-mesh for the density of states, spin-polarised): 8.4 min on 16 vCPUs (Intel Xeon)."]}}